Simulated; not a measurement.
{"formula": "Na2Cr2SnS6", "space_group": "C2/m", "property": "Mössbauer parameters", "of": {"nucleus": "119Sn"}, "method": {"name": "r²SCAN", "program": "dft", "known_error": "In our tests its isomer shifts missed 27 measured ones by 0.12 mm/s on average, and its splittings were typically a quarter off, and too large for tin(II)."}, "notes": ["The parameters are for atoms at rest. Velocities are for the γ ray of 23.87 keV. The splitting has the sign of eQVzz, for the excited level's tabulated quadrupole moment Q of −132 mb (Stone, IAEA, INDC(NDS)-0833, 2021).", "The hyperfine field rests on the calculated magnetic order, leaves out its orbital and dipolar parts, and isn't given as a value. At Sb in Pd₂MnSb it was 15% too large (Phys. Rev. C 13, OSTI 7362589).", "The isomer shift is against CaSnO₃ or SnO₂, from the density at the nucleus by a straight line that is fitted to the measured shifts of 27 sites. How well it ranks similar crystals hasn't been tested.", "Spin–orbit coupling is left out, which can move the gradients at and beside Sn. In our tests it moved some heavy elements' by next to nothing, and Bi's in Bi₂Se₃ by over half.", "The gradients are those of the magnetic state, whose order, uneven filling of the orbitals or slight distortion can give a site a gradient or an asymmetry that the structure's symmetry forbids.", "The remaining notes are on the crystal's structure and ground state.", "r²SCAN can choose the wrong magnetic order, or give one to a crystal that really has none."], "caution": "The crystal's structure or ground state is in some doubt; see the notes after the results.", "values": {"sites": {"Sn": {"isomer_shift_mm_per_s": 1.22, "quadrupole_splitting_mm_per_s": 0.38, "Vzz_1e21_V_per_m2": -4.51, "asymmetry": 0.36, "Vzz_axis": "towards a neighbouring S", "contact_hyperfine_field_T": null}}}, "structure": {"cell": {"a": 6.196, "b": 10.813, "c": 6.983, "beta": 106.71}, "sites": [["Na", "4g", 0, 0.1638, 0], ["Cr", "4h", 0, 0.3328, 0.5], ["Sn", "2c", 0, 0, 0.5], ["S", "4i", 0.2791, 0, 0.296], ["S", "8j", 0.2386, 0.1753, 0.7014]], "relaxed_in": "r²SCAN", "starting_structure": "a calculated one from the Alexandria database"}, "ground_state": {"method": "r²SCAN", "program": "dft", "energy_above_hull_meV_per_atom": 0, "magnetic_order": "antiferromagnetic"}, "notes_on_the_results": {"notes": ["At Sn the calculation gives a contact hyperfine field of zero.", "By Löwdin's projections, Sn's valence shell holds 1.18 s and 1.97 p electrons, of which the p orbital along the axis of Vzz holds 0.67 electrons, and the two across it 0.65 each on average. These counts move charge from anions to cations, so they compare only between sites with like neighbours, and to about 0.03 electron. In our tests an imbalance of under 0.2 electron followed the gradient poorly. In a few test crystals an s electron was worth about +3.6 mm/s of shift, and a p electron −0.4.", "The remaining notes are on the crystal's structure and ground state.", "Without a U, the gap in r²SCAN of a compound with moments on an open d shell can be several times too narrow."]}, "run_times": {"this_property": ["r²SCAN single point with electric field gradients (22 atoms, 90 k-points, spin-polarised): 40 s on 16 vCPUs (Intel Xeon).", "r²SCAN single point (22 atoms, 90 k-points, spin-polarised): 45 s on 16 vCPUs (Intel Xeon).", "Together these used 23 vCPU-minutes."]}}